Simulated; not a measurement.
{"formula": "La2ScIr4Ge3", "space_group": "P-4m2", "property": "optical response and colour of a metal", "method": {"name": "r²SCAN", "program": "dft", "known_error": "In our tests on 21 metals, its reflectance near 633 nm missed the measured one by 4 percentage points in the median, but by 19 to 28 in copper, TiN and AuAl₂, and in an earlier test by 38 in VN."}, "notes": ["The spectrum is that of independent particles, without local fields or spin–orbit coupling. The free electrons' damping isn't calculated, but taken as 0.1 eV. The transitions between bands are smeared by 0.1 eV, and their lifetimes, which would smooth peaks and dips, are left out.", "A reflectance is a flat surface's at normal incidence, and the colour is that of its mirror reflection in daylight. They and ε are means over polarisations. The film is free-standing and has that mean ε, and the sunlight is AM1.5G. The sphere is far smaller than the wavelength, and a value for a range is a mean over photon energy. The dip is the lowest clear local minimum from 390 to 750 nm, and its place is only rough.", "r²SCAN misplaces the f levels of La, so the transitions from or to them are unreliable.", "The lowest plasmon is taken as the first energy at which ε₁ rises through zero with an ε₂ under 2, or under 5 if that zero is sharp. The strongest peak of energy loss can lie far higher. Over 8 eV ε₁ often grazes zero, so the plasmon can be many eV wide, and another zero could have counted. Its energy hasn't been tested against measurement."], "structure": {"cell": {"a": 4.191, "c": 10.948}, "sites": [["La", "2g", 0, 0.5, 0.259], ["Sc", "1a", 0, 0, 0], ["Ir", "1c", 0.5, 0.5, 0.5], ["Ir", "1d", 0, 0, 0.5], ["Ir", "2g", 0, 0.5, 0.8513], ["Ge", "1b", 0.5, 0.5, 0], ["Ge", "2g", 0, 0.5, 0.6227]], "relaxed_in": "r²SCAN", "starting_structure": "a calculated one from the Alexandria database"}, "values": {"unscreened_plasma_energy_of_free_electrons_eV": 3.34, "least_unscreened_plasma_energy_over_polarisations_eV": 3.01, "polarisation_of_plasmon_and_onset": "across c", "lowest_plasmon_eV": 15.22, "interband_onset_eV": null, "reflectance_percent": {"450 nm": 46, "550 nm": 44, "633 nm": 41, "650 nm": 40}, "permittivity_at_633_nm": {"ε1": 10, "ε2": 13}, "dip_in_reflectance": {"wavelength_nm": 670, "reflectance_percent": 40}, "interband_ε2": {"0.5 eV": 39, "0.75 eV": 30, "1 eV": 26, "1.25 eV": 17, "1.5 eV": 14, "2 eV": 13, "3 eV": 16, "5 eV": 11}, "colour_CIELAB": {"L*": 72, "a*": -2, "b*": -3, "C*": 3}, "sunlight_absorbed_by_an_opaque_piece_percent": 51, "daylight_through_a_10_nm_film_percent": 28, "width_of_hyperbolic_range_eV": 0.0, "absorption_of_a_small_sphere_in_water_um2_per_um3": {"400 to 700 nm": 11, "700 to 1350 nm": 6.6}, "mean_interband_ε2_from_800_to_2500_nm": 25}, "ground_state": {"method": "r²SCAN", "program": "dft", "energy_above_hull_meV_per_atom": 18, "magnetic_order": "none"}, "notes_on_the_results": {"notes": ["The free electrons' plasma energy is 3.34 eV (3.5 across c and 3.0 along c). The plasmon is given for light polarised across c, where the crystal conducts best. That polarisation's ε₁ first rises through zero at 0.90 eV, but with an ε₂ of 18 that is too damped to count as a plasmon. The lowest zero that is sharp, or has little loss, is the plasmon at 15.22 eV.", "Up to 8 eV, the mean ε₂ of the transitions between bands has local peaks of 44 at 0.6 eV and 17 at 2.6 eV. For light polarised across c, the ε₂ of the transitions between bands is already over 1 at 0.3 eV, the lowest energy that is looked at, so no onset is given. A clear window, in which it stays under 1 just above the plasmon, is looked for only where the plasmon lies under 5 eV.", "At 633 nm, depending on the polarisation, it reflects 43% across c and 38% along c, a contrast of 5 points.", "Between 0.5 and 5 eV, a small sphere of it in water absorbs with its most prominent peak at 1.70 eV, where its cross-section for each volume is 9.8 μm² per μm³ and ε is 0.56 + 11i for the polarisation that absorbs most. By 5 eV that cross-section has risen further, to 45. The sphere's plasmon needs ε₁ near −3.5 and a small ε₂.", "From 3.40 eV to 4.35 eV, ε₁ is negative for one polarisation and positive for another, and that is the widest of several such stretches. But to count as hyperbolic it has to be larger in size than ε₂ in both, and no such range is 0.05 eV wide. Within that stretch it comes nearest at 3.48 eV, where ε is 2.2 + 14i across c and −2.7 + 17i along c."]}, "run_times": {"this_property": ["r²SCAN single point with independent-particle optics (10 atoms, 324 k-points, 162-point k-mesh for the optics, 179 bands, k·p interpolation between the k-points): 1.7 min on 4 vCPUs (AMD EPYC)."]}}